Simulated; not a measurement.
{"formula": "Ra3SrSe4", "space_group": "Cmmm", "property": "spin–orbit splittings at the band edges", "method": {"name": "r²SCAN with spin–orbit coupling", "program": "dft", "known_error": "In our tests on 11 semiconductors with no atom heavier than tellurium, r²SCAN's split-off energies were typically 5% under the measured ones (in Carrier and Wei, arXiv:cond-mat/0403409), while its gaps are usually too narrow, and its spin splittings have had only one test against measurement (Sakano et al., arXiv:1205.3005)."}, "notes": ["The bands, and so the gap, were made self-consistent with spin–orbit coupling, with no atom moved.", "The crystal has an inversion, which with time reversal keeps every level twofold, so no band's spins are split.", "Coordinates of k are in the reciprocal axes of the conventional cell.", "The remaining notes are on the crystal's structure and ground state.", "Nearly all the compounds of Ra from which the hull is built are copies of like elements' compounds, so a missing competing phase is likelier than usual.", "The gap in r²SCAN+rVV10 is typically 20 to 30% too narrow, by our tests.", "With spin–orbit coupling a gap in r²SCAN+rVV10 is usually too narrow, so it needn't be nearer the real one than the gap without."], "caution": "Some of these results are doubtful; see the notes after them.", "structure": {"cell": {"a": 9.447, "b": 13.344, "c": 4.716}, "sites": [["Ra", "2a", 0, 0, 0], ["Ra", "4f", 0.25, 0.25, 0.5], ["Sr", "2b", 0.5, 0, 0], ["Se", "4h", 0.2634, 0, 0.5], ["Se", "4i", 0, 0.2574, 0]], "relaxed_in": "r²SCAN+rVV10", "starting_structure": "a guess, made by putting other elements into another crystal's structure, with its cell estimated from like compounds, by learned potentials and a fit to DFT's volumes"}, "values": {"r²SCAN_gap_without_the_coupling_eV": 2.51, "r²SCAN_gap_with_the_coupling_eV": 2.3, "valence_top_at": "zone-boundary point k = (0, 1, 0.5)", "conduction_bottom_at": "zone-boundary point k = (0, 1, 0.5)", "valence_spin_splitting_meV": 0, "valence_spin_splitting_coefficient_α_eV_Å": 0, "conduction_spin_splitting_meV": 0, "conduction_spin_splitting_coefficient_α_eV_Å": 0}, "ground_state": {"method": "r²SCAN+rVV10", "program": "dft", "energy_above_hull_meV_per_atom": 28, "magnetic_order": "none"}, "notes_on_the_results": {"notes": ["Without the coupling, the valence edge at Γ has three levels within 5.0 meV. With it, the second pair of levels there lies 34 meV lower than the first, and the third 261 meV lower. The closest fit to one threefold level has a split-off energy of 243 meV. That doesn't count as a value, since without the coupling another level lies only 225 meV beyond them, and may be among those pairs.", "Without the coupling, the conduction edge isn't a threefold level that lies clear of the other bands, so it gets no split-off energy."]}, "run_times": {"this_property": ["r²SCAN single point, 2 runs (8 atoms): 10 s (32 k-points) and 32 s (120 k-points) on 4 vCPUs (Intel Xeon).", "r²SCAN single point with band energies, 2 runs (8 atoms, 32 k-points): 32 s (bands at 25 k-points) and 45 s (bands at 64 k-points) on 4 vCPUs (Intel Xeon).", "r²SCAN+SOC single point with band energies (8 atoms, 32 k-points, with a search for the band edges over many further k-points): 2.0 min on 16 vCPUs (AMD EPYC).", "Together these used 40 vCPU-minutes."]}}